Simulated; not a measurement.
{"material": "amorphous In₅₃Ga₄₇ oxide", "family": "amorphous oxide semiconductors", "design": {"base": "Ga", "second": "In", "second_percent": 53, "third": null, "third_percent": 0, "fourth": null, "fourth_percent": 0}, "nominal_atomic_percent": {"Ga": 18.8, "In": 21.2, "O": 60.0}, "method": "One cell of this glass, which learned potentials quenched from the melt and DFT then relaxed. One cell's values scatter about the glass's. Springs kept the hot anions from pairing. So fast a quench leaves more disorder than a real glass has, and the composition may really crystallise or unmix. VASP then calculated the cells in r²SCAN+rVV10 at one k-point, without spin. A cell counts as relaxed if no force is over 0.15 eV/Å. A learned potential proposes how the ions follow a strain or a field, and directions in which it slides are pinned. That can leave one cell's modulus a fifth too high. The moduli are Voigt's averages, an upper bound. Neighbours are counted within 1.32 times the cation's usual distance to its three nearest anions, and their means are over the cations. The mean bond length averages each kind of bond's median. The formation energy is from the elements' crystals and molecules, whose runs had their own cutoff and k-meshes, with no correction. The electrons' responses are plain r²SCAN's. ε∞ is from our DFT code, by perturbation theory on a 3×3×3 mesh, with the cells as VASP had relaxed them. The ions' part of κ is VASP's, with Born charges from a finite field at one k-point. The spectrum is VASP's, of independent electrons on a 3×3×3 mesh, with the empty bands raised by HSE06's shift. Tauc's line is fitted where α is 30,000 to 200,000 per cm, and no gap is given where it ends well below the cells' lowest transitions. The index is at 633 nm, from our DFT code's ε∞, with that spectrum's dispersion.", "check_against_measurements": {"summary": "Against measurements on dense films and bulk glasses of oxides and oxynitrides, this method's mean error, and its root-mean-square error in a change, were: density 1% low and 5% (45 cases); Young's modulus 18% low and 21% (29 cases); index 1% high and 3% (34 cases); dielectric constant κ 3% low and 37% (76 cases); Tauc gap 13% low and 23% (31 cases, and 1 with no value). Over amorphous materials of all sorts, they were 1% high and 2% for 50 bond lengths, and 1% high and 13% for 53 coordination numbers. No formation energy or thermal conductivity was compared. Those cases had ε∞ from VASP's finite field at one k-point, so the index and κ with our DFT code's ε∞ haven't been compared with measurements.", "properties": {"density": {"bar": "met", "least_change_taken_as_resolved": "12%"}, "Young's modulus": {"bar": "missed, with an error in a change of 21% (23% among films), against a bar of 11% and 64% for predicting no change", "least_change_taken_as_resolved": "26%"}, "refractive index": {"bar": "missed, with an error in a change of 4.1% among films, against a bar of 3.5% and 19% for predicting no change", "least_change_taken_as_resolved": "7%"}, "dielectric constant κ": {"bar": "missed, with an error in a change of 37% (45% among films), against a bar of 15% and 90% for predicting no change", "least_change_taken_as_resolved": "57%"}, "mean bond length": {"bar": "missed, with an error in a change of 2.7% among films, against a bar of 2% and 22% for predicting no change", "least_change_taken_as_resolved": "4%"}, "mean coordination number": {"bar": "missed, with an error in a change of 13% (15% among films), against a bar of 10% and 69% for predicting no change", "least_change_taken_as_resolved": "17%"}}}, "atoms_in_the_cell": {"Ga": 19, "In": 21, "O": 60}, "density_g_per_cm3": 6.192, "youngs_modulus_gpa": 114.581, "mean_coordination": 5.2, "mean_bond_length_angstrom": 2.051, "formation_energy_ev_per_atom": -1.895, "static_dielectric_constant": 14.505, "refractive_index": 2.06, "bulk_modulus_gpa": 99.995, "shear_modulus_gpa": 43.766, "electronic_dielectric_constant": 4.06, "hse06_gap_between_levels_at_gamma_ev": 2.71, "failures": [], "structure_from_the_learned_potential": {"cubic_cell_side_angstrom": 10.83, "positions_angstrom": {"Ga": [[3.192, 2.55, 5.504], [3.894, 4.782, 3.906], [6.403, 2.671, 4.97], [1.239, 10.319, 0.316], [3.05, 7.723, 5.81], [2.464, 3.115, 10.576], [9.462, 9.78, 3.7], [7.859, 8.369, 6.857], [6.389, 8.192, 10.043], [3.76, 10.504, 3.696], [9.079, 1.853, 3.874], [0.226, 8.996, 7.452], [6.151, 6.067, 1.843], [1.042, 7.224, 0.107], [9.196, 9.901, 9.702], [5.175, 3.047, 1.528], [10.774, 6.861, 5.274], [9.852, 1.114, 0.888], [3.22, 8.165, 8.694]], "In": [[1.733, 2.489, 2.562], [7.321, 2.166, 10.425], [5.423, 5.751, 6.516], [4.566, 2.804, 8.149], [9.008, 7.504, 1.712], [10.363, 4.185, 10.538], [6.097, 8.49, 4.2], [4.306, 0.07, 9.891], [6.941, 10.569, 1.779], [9.022, 6.912, 9.375], [0.273, 3.869, 5.5], [0.953, 1.528, 8.385], [8.033, 5.229, 4.388], [0.735, 0.686, 5.204], [5.278, 5.394, 9.9], [3.931, 8.308, 1.074], [8.081, 3.861, 7.586], [2.174, 5.186, 8.029], [8.524, 0.867, 6.961], [1.311, 8.373, 2.898], [5.189, 10.573, 6.618]], "O": [[7.826, 5.951, 2.511], [0.985, 3.536, 9.082], [3.776, 6.83, 7.357], [4.918, 4.762, 2.336], [6.042, 4.519, 8.18], [9.319, 2.862, 6.171], [10.405, 8.484, 9.095], [4.292, 6.309, 4.818], [3.545, 4.257, 9.531], [2.682, 1.112, 4.187], [4.534, 7.409, 9.986], [3.601, 4.071, 6.74], [4.042, 9.217, 5.158], [4.722, 3.071, 4.394], [6.703, 6.523, 0.131], [6.288, 1.627, 1.418], [5.563, 10.498, 3.438], [8.456, 2.139, 8.66], [6.575, 1.476, 6.316], [0.708, 5.595, 6.628], [5.653, 1.465, 9.254], [2.732, 1.526, 9.531], [2.713, 9.522, 10.352], [1.421, 2.317, 6.387], [9.168, 4.967, 8.935], [0.301, 8.815, 0.938], [2.91, 9.681, 2.309], [4.597, 9.516, 8.327], [6.864, 4.319, 5.823], [1.209, 3.786, 0.929], [7.168, 7.47, 8.393], [10.032, 5.36, 4.504], [7.709, 3.027, 3.71], [0.832, 0.917, 1.406], [10.235, 6.286, 0.317], [7.091, 6.962, 5.524], [1.894, 6.852, 9.369], [0.03, 2.362, 3.901], [9.781, 8.064, 6.374], [3.873, 1.319, 6.773], [8.34, 9.923, 8.04], [5.632, 9.609, 0.266], [6.122, 3.859, 0.161], [2.271, 7.047, 1.488], [6.818, 9.523, 5.89], [5.342, 7.6, 2.454], [0.121, 0.029, 7.148], [8.294, 8.458, 10.704], [9.173, 2.792, 0.603], [2.289, 3.89, 4.151], [7.88, 9.017, 2.897], [2.016, 8.683, 7.221], [9.033, 0.541, 2.516], [9.167, 0.329, 5.025], [0.469, 10.015, 3.917], [8.316, 0.233, 0.069], [1.637, 7.368, 4.706], [10.095, 7.854, 3.471], [3.466, 2.452, 1.262], [10.757, 0.27, 9.947]]}}, "structure_relaxed_by_dft": {"cubic_cell_side_angstrom": 10.799, "positions_angstrom": {"Ga": [[3.167, 2.536, 5.498], [3.885, 4.791, 3.943], [6.362, 2.648, 4.959], [1.253, 10.309, 0.334], [3.062, 7.691, 5.789], [2.457, 3.116, 10.552], [9.433, 9.74, 3.694], [7.857, 8.341, 6.808], [6.331, 8.202, 9.96], [3.748, 10.491, 3.673], [9.04, 1.855, 3.908], [0.24, 8.948, 7.455], [6.154, 6.018, 1.785], [0.992, 7.253, 0.057], [9.182, 9.87, 9.692], [5.159, 3.037, 1.58], [10.737, 6.837, 5.231], [9.819, 1.126, 0.904], [3.215, 8.147, 8.684]], "In": [[1.722, 2.513, 2.563], [7.307, 2.191, 10.4], [5.482, 5.801, 6.537], [4.58, 2.798, 8.103], [8.973, 7.492, 1.702], [10.334, 4.192, 10.51], [6.069, 8.452, 4.173], [4.308, 0.09, 9.897], [6.931, 10.533, 1.767], [8.92, 6.88, 9.362], [0.285, 3.861, 5.469], [0.949, 1.517, 8.377], [8.003, 5.181, 4.343], [0.728, 0.67, 5.202], [5.27, 5.371, 9.865], [3.916, 8.268, 1.072], [8.073, 3.833, 7.537], [2.176, 5.163, 7.995], [8.509, 0.833, 6.961], [1.304, 8.34, 2.884], [5.176, 10.53, 6.611]], "O": [[7.824, 5.917, 2.477], [0.986, 3.524, 9.065], [3.792, 6.81, 7.352], [4.904, 4.757, 2.367], [6.06, 4.493, 8.167], [9.268, 2.837, 6.085], [10.388, 8.415, 9.098], [4.325, 6.333, 4.827], [3.55, 4.234, 9.494], [2.66, 1.118, 4.178], [4.512, 7.367, 9.973], [3.603, 4.06, 6.704], [4.036, 9.201, 5.14], [4.686, 3.037, 4.357], [6.729, 6.512, 0.078], [6.227, 1.591, 1.374], [5.557, 10.481, 3.425], [8.474, 2.129, 8.634], [6.554, 1.475, 6.333], [0.708, 5.585, 6.602], [5.656, 1.478, 9.23], [2.716, 1.497, 9.538], [2.698, 9.478, 10.298], [1.402, 2.308, 6.39], [9.151, 4.951, 8.879], [0.256, 8.822, 0.954], [2.895, 9.67, 2.274], [4.644, 9.48, 8.345], [6.82, 4.306, 5.792], [1.199, 3.808, 0.941], [7.097, 7.427, 8.317], [9.998, 5.322, 4.467], [7.645, 3.003, 3.663], [0.835, 0.945, 1.412], [10.172, 6.279, 0.309], [7.115, 6.939, 5.492], [1.886, 6.822, 9.319], [0.032, 2.348, 3.89], [9.763, 8.044, 6.353], [3.85, 1.295, 6.769], [8.305, 9.864, 8.034], [5.598, 9.589, 0.276], [6.121, 3.889, 0.222], [2.23, 7.039, 1.452], [6.801, 9.501, 5.853], [5.344, 7.558, 2.419], [0.104, 0.016, 7.15], [8.241, 8.461, 10.661], [9.139, 2.813, 0.618], [2.263, 3.905, 4.16], [7.847, 8.973, 2.886], [2.039, 8.682, 7.198], [9.002, 0.536, 2.53], [9.139, 0.301, 5.031], [0.48, 9.976, 3.905], [8.287, 0.254, 0.071], [1.653, 7.325, 4.677], [10.061, 7.812, 3.475], [3.449, 2.442, 1.277], [10.732, 0.269, 9.921]]}}, "run_times": ["r²SCAN response to a field in our DFT code, 3 runs (100 atoms): 27 to 28 s each on one H100."]}